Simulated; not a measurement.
{"material": "amorphous Si₆₅H₃₅ at 2.146 g/cm³", "nominal_atomic_percent": {"H": 35.0, "Si": 65.0}, "how_its_cells_were_made": "Learned potentials (NEPs) cooled 6 melts of about 132 atoms (starting temperature 1800 to 2300 K) at 4.6 to 65 K/ps, at the stated density. Of several coolings of each, the amorphous one of lowest energy was annealed by the learned potential PET-MAD. The amorphous ones were 6 from NEP89. VASP, in r²SCAN+rVV10 without spin, then relaxed each glass's atoms at 0 K. Springs hindered gas molecules from forming while it was hot. The density is an input. So fast a quench leaves far more dangling bonds than a real film has, and the composition may really crystallise or unmix.", "cell": "Number 4 of 6. One cell's values scatter about the glass's.", "atoms_in_the_cell": {"H": 46, "Si": 86}, "structure": {"method": "A learned potential's quench, last relaxed in r²SCAN+rVV10 by our DFT code.", "cubic_cell_side_angstrom": 12.396, "positions_angstrom": {"H": [[6.31, 12.18, 8.76], [4.24, 11.32, 10.13], [10.76, 12.2, 5.96], [4.9, 7.49, 10.5], [4.37, 5.21, 9.27], [2.8, 4.46, 10.7], [11.49, 1.65, 5.41], [9.3, 11.0, 2.54], [5.07, 1.5, 8.48], [8.89, 11.94, 0.76], [2.06, 5.68, 2.22], [9.01, 11.19, 4.8], [0.32, 3.35, 10.18], [1.85, 2.36, 11.52], [2.75, 1.11, 3.2], [6.07, 4.24, 10.46], [3.54, 2.92, 3.79], [2.12, 1.54, 6.19], [1.39, 0.09, 5.65], [5.22, 10.03, 3.14], [3.53, 9.5, 2.72], [11.85, 2.38, 1.75], [6.99, 11.0, 0.2], [3.99, 9.4, 11.5], [9.74, 0.89, 7.99], [3.77, 3.0, 9.84], [8.22, 9.27, 2.0], [5.79, 11.11, 1.63], [2.91, 0.87, 9.24], [6.53, 0.56, 12.27], [0.89, 1.01, 10.33], [5.81, 9.11, 1.02], [4.22, 11.75, 8.41], [3.54, 11.42, 12.35], [12.05, 0.54, 4.45], [0.91, 2.13, 3.54], [2.05, 11.21, 10.7], [3.57, 5.21, 7.04], [7.66, 12.14, 6.29], [10.07, 0.95, 3.77], [3.54, 5.33, 3.98], [2.02, 4.62, 8.78], [1.19, 2.03, 8.22], [5.43, 3.71, 8.21], [2.39, 9.79, 0.3], [4.63, 0.91, 11.25]], "Si": [[7.14, 4.45, 2.84], [5.29, 0.07, 1.97], [8.01, 11.21, 3.69], [8.96, 7.97, 2.01], [9.7, 3.6, 9.74], [6.91, 7.67, 4.28], [0.84, 4.0, 6.04], [11.41, 7.58, 9.53], [11.26, 9.12, 5.96], [2.75, 4.56, 2.97], [10.65, 2.0, 8.38], [11.9, 4.93, 0.2], [1.75, 11.31, 6.47], [10.0, 9.49, 9.82], [2.12, 7.77, 6.32], [11.26, 11.12, 11.07], [3.74, 3.65, 1.1], [5.25, 9.65, 6.4], [11.54, 9.96, 0.63], [12.36, 12.15, 3.24], [11.49, 4.82, 2.54], [7.0, 10.52, 11.2], [1.12, 8.04, 10.39], [11.31, 2.8, 6.34], [3.62, 8.02, 2.91], [8.84, 10.67, 8.2], [9.42, 3.99, 3.26], [10.52, 6.23, 11.27], [8.29, 6.32, 10.78], [1.32, 9.69, 1.32], [4.68, 0.64, 5.47], [0.3, 1.09, 8.97], [4.85, 10.02, 10.46], [3.58, 12.31, 3.54], [4.86, 6.64, 11.73], [10.8, 10.54, 2.72], [4.13, 7.83, 5.23], [7.56, 2.94, 6.25], [5.8, 6.4, 5.86], [8.76, 7.91, 5.55], [9.35, 6.0, 6.77], [12.18, 6.82, 3.56], [1.11, 9.52, 5.21], [10.49, 8.43, 3.75], [3.98, 11.49, 6.98], [7.49, 9.12, 7.14], [3.97, 0.43, 0.1], [9.51, 3.99, 5.58], [9.26, 1.74, 2.8], [7.12, 6.65, 2.26], [7.14, 0.91, 3.22], [0.22, 1.15, 1.36], [6.89, 3.5, 8.39], [3.17, 5.5, 8.45], [7.27, 1.83, 12.18], [1.79, 10.75, 3.32], [4.3, 2.89, 5.09], [2.59, 7.71, 8.61], [7.98, 5.54, 8.64], [6.51, 5.07, 11.63], [7.9, 2.09, 9.98], [6.13, 4.26, 4.97], [8.37, 8.64, 11.21], [0.52, 6.25, 5.79], [11.54, 3.14, 11.09], [1.49, 7.5, 2.07], [5.31, 7.74, 1.31], [9.28, 0.98, 0.63], [2.71, 2.8, 6.73], [10.23, 8.13, 0.16], [1.24, 6.53, 12.33], [7.59, 12.13, 9.53], [3.7, 2.02, 8.74], [0.79, 3.59, 3.74], [0.9, 10.38, 10.26], [0.31, 11.31, 8.21], [2.27, 1.91, 0.48], [6.46, 7.21, 8.0], [6.15, 3.52, 0.94], [10.71, 11.11, 6.97], [3.08, 5.23, 11.92], [4.7, 8.65, 8.57], [11.33, 7.12, 7.24], [6.95, 0.82, 5.53], [6.25, 9.87, 4.18], [11.27, 0.94, 11.86]]}}, "density": {"method": "It's an input.", "g_per_cm3": 2.15}, "pressure": {"method": "The static pressure at that density, in r²SCAN+rVV10 by our DFT code.", "known_error": "It was within 1.5 GPa of VASP's in 19 films. It depends on the quench, and isn't a prediction of a deposited film's stress.", "gpa": 5.2}, "thermal_conductivity": {"method": "Calculated by the harmonic theory of Allen and Feldman, in r²SCAN+rVV10 without spin, by our plane-wave PAW DFT code. That relaxed the cell's atoms again at its volume, to 0.003 eV/Å, and found its force constants by perturbation theory, at 500 eV and the k-point (¼, ¼, ¼). They were interpolated to 4×4×4 wavevectors. The long-ranged forces of the Born charges are left out in this cell, where the filled and empty levels at that k-point, which may be a defect's, lie within 0.5 eV, and the levels there are smeared by 0.05 eV. A mode's diffusivity sums its couplings to the others by the heat flux, and we gave that sum's delta function a Gaussian's standard deviation of 1.2 meV, which is four spacings of the lower half of the modes. The modes have Bose–Einstein statistics, and the structure is frozen at every temperature. Anharmonicity, the long free paths of sound waves, any electrons' heat and a film's interfaces are left out.", "known_error": "It failed its check, and can read far too low. For 17 films of silicon nitride, silicon and carbon at room temperature, it gave a median 0.7 of the measured value, and 0.4 to 1.0 for eight in ten. It told them apart no better than one constant does. Hydrogenated silicon came out at a third of the measured value, and a bulk diamond-like carbon at under a tenth. Three carbon films read 0.8 to 1.5 at room temperature, and 0.4 to 0.9 at 100 K.", "cautions": ["Some of these results are doubtful; see the notes after them."], "at_300_k_w_per_m_k": 0.559, "along_x_y_and_z_at_300_k_w_per_m_k": [0.607, 0.515, 0.556], "by_temperature_w_per_m_k": {"100 K": 0.345, "150 K": 0.438, "200 K": 0.497, "250 K": 0.534, "300 K": 0.559, "400 K": 0.589, "500 K": 0.605, "600 K": 0.614}, "notes_on_the_results": {"cautions": ["In this cell, halving or doubling the Gaussian changes the value at 100 K by 10%."]}}, "run_times": ["r²SCAN+rVV10 relaxation, perturbation theory and Allen–Feldman sums in our DFT code (132 atoms): 1,629 s on 16 vCPUs (AMD EPYC)."]}